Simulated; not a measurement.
{"material": "β-Al₀.₅Ga₁.₅O₃/β-Al₁.₂₅In₀.₂₅Ga₀.₅O₃ on β-Al₀.₅Ga₁.₅O₃(010)", "family": "junctions of β-Ga₂O₃'s alloys", "design": {"substrate": "beta-Al0.5Ga1.5O3", "face": "010", "first": "beta-Al0.5Ga1.5O3", "second": "beta-Al1.25In0.25Ga0.5O3"}, "junction": "β-Al₀.₅Ga₁.₅O₃/β-Al₁.₂₅In₀.₂₅Ga₀.₅O₃ on β-Al₀.₅Ga₁.₅O₃(010)", "structure": "β-gallia", "substrate": "β-Al₀.₅Ga₁.₅O₃", "face": "(010)", "method": {"program": "dft", "version": "0.2.0 for most permittivities and relaxations of superlattices", "settings": "PAW at 520 eV. Each layer is relaxed in r²SCAN as a strained bulk crystal. Its band edges are those of a dielectric-dependent hybrid, which is PBE0 with its share of exact exchange set once to the inverse of the layer's electronic permittivity in r²SCAN. r²SCAN adds the shifts from a finer k-mesh and from spin–orbit coupling. The potentials at the atoms of an r²SCAN superlattice line up the two layers, whose middles are held while the interfaces relax, and the barriers are the mean of its two interfaces'."}, "check_against_measurements": {"summary": "The barrier for electrons was compared with 10 measured junctions of β-(Al,Ga)₂O₃ on β-Ga₂O₃ (Bhuiyan et al., 2020, 2021 and 2023; Wakabayashi et al., 2018), each a valence offset from photoemission plus measured gaps, with up to 52% Al, which was rounded to eighths. Its mean error was 0.07 eV in a value and 0.12 eV in a change between two junctions, but nine of the ten come from one laboratory and are uncertain by 0.15 to 0.2 eV, and four are on (100), which isn't offered here since its calculated value depends by up to 0.2 eV on where the alloy's cell is cut. The barrier for holes, on which the type of alignment rests, failed its check, and the face's effect, alloys with In or more Al, other substrates and the gaps are unchecked.", "properties": {"barrier for electrons": {"bar": "met", "least_change_taken_as_resolved": "0.2 eV"}}, "failed": {"barrier for holes": "an error in a change of 0.133 eV, against a bar of 0.06 and 0.125 for predicting no change"}}, "warnings": "An alloy is one small ordered cell, the interfaces are undoped, and the atoms don't vibrate. Whether a layer could be grown, or would relax its strain, separate or take another structure, is untested.", "definitions": "The barrier for electrons is the second layer's conduction edge less the first's, and that for holes is the first's valence edge less the second's. Of the four methods, the last is the result, and the only one that the check against measurements speaks of. The substrate only sets the lattice in the plane. Strain is positive under tension, against a lattice that in an alloy is interpolated linearly between calculated ones.", "barriers_from_the_first_layer_into_the_second_eV": {"r²SCAN": {"electrons": 0.238, "holes": 0.011}, "HSE06": {"electrons": 0.18, "holes": 0.035}, "dielectric-dependent hybrid": {"electrons": 0.252, "holes": 0.186}, "that hybrid with spin–orbit coupling": {"electrons": 0.252, "holes": 0.186}}, "calculated_alignment": "straddling (type I)", "layers": [{"material": "β-Al₀.₅Ga₁.₅O₃", "is_an_ordered_model_of_an_alloy": true, "strains_along_the_cell_vectors_in_the_plane_percent": [0.0, 0.0], "principal_strains_in_the_plane_percent": [-0.0, 0.0], "strain_along_the_growth_percent": -0.35, "mean_bonds_A": {"Al–O": 1.939, "Ga–O": 1.987, "Ga–O in tetrahedra": 1.842}, "electronic_permittivity_r2scan": 3.55, "share_of_exact_exchange": 0.282, "orbitals_of_the_edges_r2scan": {"valence": {"O 2p": 0.984, "Ga 3d": 0.011}, "conduction": {"O 2s": 0.308, "O 2p": 0.046, "Al 3s": 0.074, "Ga 4s": 0.559, "Ga 4p": 0.012}}, "gap_eV": {"r²SCAN": 3.394, "HSE06": 4.526, "dielectric-dependent hybrid": 5.583, "that hybrid with spin–orbit coupling": 5.583}, "structure_before_relaxing_A": {"symbols": ["O", "O", "O", "O", "O", "O", "O", "O", "O", "O", "O", "O", "Al", "Al", "Ga", "Ga", "Ga", "Ga", "Ga", "Ga"], "cell": [[5.761, 0.0, 0.0], [-2.910677, 11.787965, 0.0], [0.0, 0.0, 3.007]], "positions": [[0.153448, 1.945014, 0.0], [2.739896, 2.039318, 0.0], [0.036881, 5.846831, 0.0], [2.813442, 5.941134, 0.0], [0.110427, 9.748647, 0.0], [2.696875, 9.842951, 0.0], [4.26878, 0.047152, 1.5035], [1.565766, 3.854665, 1.5035], [4.152213, 3.948968, 1.5035], [-1.30189, 7.838997, 1.5035], [1.284557, 7.933301, 1.5035], [-1.418457, 11.740813, 1.5035], [2.962416, 4.007908, 0.0], [-0.112093, 7.780057, 0.0], [1.343246, 1.886074, 1.5035], [1.507077, 9.901891, 1.5035], [4.318034, 1.060917, 0.0], [-1.467711, 10.727048, 0.0], [-0.012373, 4.833066, 1.5035], [2.862695, 6.954899, 1.5035]]}, "structure_after_relaxing_A": {"symbols": ["O", "O", "O", "O", "O", "O", "O", "O", "O", "O", "O", "O", "Al", "Al", "Ga", "Ga", "Ga", "Ga", "Ga", "Ga"], "cell": [[5.761, 0.0, 0.0], [-2.910677, 11.787965, 0.0], [0.0, 0.0, 2.996331]], "positions": [[0.148571, 1.977294, -0.0], [2.762828, 2.112978, -0.0], [0.02595, 5.896006, -0.0], [2.824373, 5.89196, 0.0], [0.087495, 9.674987, 0.0], [2.701752, 9.810671, 0.0], [4.266325, 0.030011, 1.498166], [1.598847, 3.895765, 1.498166], [4.111105, 3.992489, 1.498166], [-1.260782, 7.795476, 1.498166], [1.251476, 7.8922, 1.498166], [-1.416002, 11.757954, 1.498166], [2.954173, 4.044732, -0.0], [-0.10385, 7.743233, 0.0], [1.365793, 1.907407, 1.498166], [1.48453, 9.880558, 1.498166], [4.314434, 1.085655, -0.0], [-1.464111, 10.702311, 0.0], [-0.021219, 4.838561, 1.498166], [2.871541, 6.949404, 1.498166]]}}, {"material": "β-Al₁.₂₅In₀.₂₅Ga₀.₅O₃", "is_an_ordered_model_of_an_alloy": true, "strains_along_the_cell_vectors_in_the_plane_percent": [0.31, -0.12], "principal_strains_in_the_plane_percent": [-0.41, 0.43], "strain_along_the_growth_percent": -0.1, "mean_bonds_A": {"In–O": 2.125, "Al–O": 1.949, "Al–O in tetrahedra": 1.782, "Ga–O in tetrahedra": 1.836}, "electronic_permittivity_r2scan": 3.31, "share_of_exact_exchange": 0.303, "orbitals_of_the_edges_r2scan": {"valence": {"O 2p": 0.978, "Al 3p": 0.013}, "conduction": {"O 2s": 0.278, "O 2p": 0.116, "In 5s": 0.176, "In 5p": 0.008, "Al 3s": 0.152, "Al 3p": 0.015, "Ga 4s": 0.252}}, "gap_eV": {"r²SCAN": 3.644, "HSE06": 4.741, "dielectric-dependent hybrid": 6.021, "that hybrid with spin–orbit coupling": 6.022}, "structure_before_relaxing_A": {"symbols": ["O", "O", "O", "O", "O", "O", "O", "O", "O", "O", "O", "O", "In", "Al", "Al", "Al", "Al", "Al", "Ga", "Ga"], "cell": [[5.761, 0.0, 0.0], [-2.910677, 11.787965, 0.0], [0.0, 0.0, 3.004811]], "positions": [[0.153448, 1.945014, 0.0], [2.739896, 2.039318, 0.0], [0.036881, 5.846831, 0.0], [2.813442, 5.941134, 0.0], [0.110427, 9.748647, 0.0], [2.696875, 9.842951, 0.0], [4.26878, 0.047152, 1.502406], [1.565766, 3.854665, 1.502406], [4.152213, 3.948968, 1.502406], [-1.30189, 7.838997, 1.502406], [1.284557, 7.933301, 1.502406], [-1.418457, 11.740813, 1.502406], [2.962416, 4.007908, 0.0], [-0.112093, 7.780057, 0.0], [1.343246, 1.886074, 1.502406], [1.507077, 9.901891, 1.502406], [4.318034, 1.060917, 0.0], [-1.467711, 10.727048, 0.0], [-0.012373, 4.833066, 1.502406], [2.862695, 6.954899, 1.502406]]}, "structure_after_relaxing_A": {"symbols": ["O", "O", "O", "O", "O", "O", "O", "O", "O", "O", "O", "O", "In", "Al", "Al", "Al", "Al", "Al", "Ga", "Ga"], "cell": [[5.761, 0.0, 0.0], [-2.910677, 11.787965, 0.0], [0.0, 0.0, 3.00203]], "positions": [[0.129504, 1.696669, 0.0], [2.688818, 1.814711, 0.0], [0.097706, 6.008768, 0.0], [2.849364, 6.117401, 0.0], [0.088458, 9.798489, 0.0], [2.660113, 9.909993, 0.0], [4.244338, 0.018466, 1.501015], [1.424365, 3.697685, 1.501015], [4.348553, 3.890851, 1.501015], [-1.204786, 7.930763, 1.501015], [1.272847, 8.072227, 1.501015], [-1.461953, 11.618006, 1.501015], [2.939005, 3.992407, 0.0], [-0.052311, 7.890189, 0.0], [1.276542, 1.694977, 1.501015], [1.473545, 9.972958, 1.501015], [4.280791, 0.954636, 0.0], [-1.498321, 10.688003, 0.0], [0.045031, 4.945884, 1.501015], [2.901621, 7.16657, 1.501015]]}}], "superlattice": {"thicknesses_A": {"β-Al₀.₅Ga₁.₅O₃": 10.5, "β-Al₁.₂₅In₀.₂₅Ga₀.₅O₃": 10.5}, "atoms_held": [2, 5, 9, 12, 16, 19, 22, 25, 29, 32, 36, 39, 44, 47, 50, 53, 58, 61, 64, 67, 71, 74, 78, 81, 85, 88, 93, 96, 100, 103, 107, 110, 113, 116, 121, 124, 127, 130, 135, 138], "structure_before_relaxing_A": {"symbols": ["O", "O", "O", "O", "O", "O", "O", "O", "O", "O", "O", "O", "O", "O", "O", "O", "O", "O", "O", "O", "O", "O", "O", "O", "O", "O", "O", "O", "O", "O", "O", "O", "O", "O", "O", "O", "O", "O", "O", "O", "O", "O", "Al", "Al", "Al", "Al", "Al", "Al", "Al", "Ga", "Ga", "Ga", "Ga", "Ga", "Ga", "Ga", "Ga", "Ga", "Ga", "Ga", "Ga", "Ga", "Ga", "Ga", "Ga", "Ga", "Ga", "Ga", "Ga", "Ga", "O", "O", "O", "O", "O", "O", "O", "O", "O", "O", "O", "O", "O", "O", "O", "O", "O", "O", "O", "O", "O", "O", "O", "O", "O", "O", "O", "O", "O", "O", "O", "O", "O", "O", "O", "O", "O", "O", "O", "O", "O", "O", "In", "In", "In", "Al", "Al", "Al", "Al", "Al", "Al", "Al", "Al", "Al", "Al", "Al", "Al", "Al", "Al", "Al", "Al", "Al", "Al", "Ga", "Ga", "Ga", "Ga", "Ga", "Ga", "Ga"], "cell": [[5.761, 0.0, 0.0], [-2.910677, 11.787965, 0.0], [0.0, 0.0, 20.994264]], "positions": [[0.148571, 1.977294, -0.0], [0.148571, 1.977294, 2.996331], [0.148571, 1.977294, 5.992662], [0.148571, 1.977294, 8.988993], [2.762828, 2.112978, 2.996331], [2.762828, 2.112978, 5.992662], [2.762828, 2.112978, 8.988993], [0.02595, 5.896006, -0.0], [0.02595, 5.896006, 2.996331], [0.02595, 5.896006, 5.992662], [0.02595, 5.896006, 8.988993], [2.824373, 5.89196, 2.996331], [2.824373, 5.89196, 5.992662], [2.824373, 5.89196, 8.988993], [0.087495, 9.674987, -0.0], [0.087495, 9.674987, 2.996331], [0.087495, 9.674987, 5.992662], [0.087495, 9.674987, 8.988993], [2.701752, 9.810671, 2.996331], [2.701752, 9.810671, 5.992662], [2.701752, 9.810671, 8.988993], [4.266325, 0.030011, 1.498166], [4.266325, 0.030011, 4.494497], [4.266325, 0.030011, 7.490828], [1.598847, 3.895765, 1.498166], [1.598847, 3.895765, 4.494497], [1.598847, 3.895765, 7.490828], [1.598847, 3.895765, 10.487159], [4.111105, 3.992489, 1.498166], [4.111105, 3.992489, 4.494497], [4.111105, 3.992489, 7.490828], [-1.260782, 7.795476, 1.498166], [-1.260782, 7.795476, 4.494497], [-1.260782, 7.795476, 7.490828], [-1.260782, 7.795476, 10.487159], [1.251476, 7.8922, 1.498166], [1.251476, 7.8922, 4.494497], [1.251476, 7.8922, 7.490828], [-1.416002, 11.757954, 1.498166], [-1.416002, 11.757954, 4.494497], [-1.416002, 11.757954, 7.490828], [-1.416002, 11.757954, 10.487159], [2.954173, 4.044732, -0.0], [2.954173, 4.044732, 2.996331], [2.954173, 4.044732, 5.992662], [2.954173, 4.044732, 8.988993], [-0.10385, 7.743233, 2.996331], [-0.10385, 7.743233, 5.992662], [-0.10385, 7.743233, 8.988993], [1.365793, 1.907407, 1.498166], [1.365793, 1.907407, 4.494497], [1.365793, 1.907407, 7.490828], [1.48453, 9.880558, 1.498166], [1.48453, 9.880558, 4.494497], [1.48453, 9.880558, 7.490828], [1.48453, 9.880558, 10.487159], [4.314434, 1.085655, -0.0], [4.314434, 1.085655, 2.996331], [4.314434, 1.085655, 5.992662], [4.314434, 1.085655, 8.988993], [-1.464111, 10.702311, 2.996331], [-1.464111, 10.702311, 5.992662], [-1.464111, 10.702311, 8.988993], [-0.021219, 4.838561, 1.498166], [-0.021219, 4.838561, 4.494497], [-0.021219, 4.838561, 7.490828], [2.871541, 6.949404, 1.498166], [2.871541, 6.949404, 4.494497], [2.871541, 6.949404, 7.490828], [2.871541, 6.949404, 10.487159], [0.129504, 1.696669, 11.988174], [0.129504, 1.696669, 14.990203], [0.129504, 1.696669, 17.992233], [2.688818, 1.814711, 11.988174], [2.688818, 1.814711, 14.990203], [2.688818, 1.814711, 17.992233], [2.688818, 1.814711, 0.0], [0.097706, 6.008768, 11.988174], [0.097706, 6.008768, 14.990203], [0.097706, 6.008768, 17.992233], [2.849364, 6.117401, 11.988174], [2.849364, 6.117401, 14.990203], [2.849364, 6.117401, 17.992233], [2.849364, 6.117401, 0.0], [0.088458, 9.798489, 11.988174], [0.088458, 9.798489, 14.990203], [0.088458, 9.798489, 17.992233], [2.660113, 9.909993, 11.988174], [2.660113, 9.909993, 14.990203], [2.660113, 9.909993, 17.992233], [2.660113, 9.909993, 0.0], [4.244338, 0.018466, 10.487158], [4.244338, 0.018466, 13.489188], [4.244338, 0.018466, 16.491218], [4.244338, 0.018466, 19.493248], [1.424365, 3.697685, 13.489188], [1.424365, 3.697685, 16.491218], [1.424365, 3.697685, 19.493248], [4.348553, 3.890851, 10.487158], [4.348553, 3.890851, 13.489188], [4.348553, 3.890851, 16.491218], [4.348553, 3.890851, 19.493248], [-1.204786, 7.930763, 13.489188], [-1.204786, 7.930763, 16.491218], [-1.204786, 7.930763, 19.493248], [1.272847, 8.072227, 10.487158], [1.272847, 8.072227, 13.489188], [1.272847, 8.072227, 16.491218], [1.272847, 8.072227, 19.493248], [-1.461953, 11.618006, 13.489188], [-1.461953, 11.618006, 16.491218], [-1.461953, 11.618006, 19.493248], [2.939005, 3.992407, 11.988174], [2.939005, 3.992407, 14.990203], [2.939005, 3.992407, 17.992233], [-0.052311, 7.890189, 11.988174], [-0.052311, 7.890189, 14.990203], [-0.052311, 7.890189, 17.992233], [-0.052311, 7.890189, 0.0], [1.276542, 1.694977, 10.487158], [1.276542, 1.694977, 13.489188], [1.276542, 1.694977, 16.491218], [1.276542, 1.694977, 19.493248], [1.473545, 9.972958, 13.489188], [1.473545, 9.972958, 16.491218], [1.473545, 9.972958, 19.493248], [4.280791, 0.954636, 11.988174], [4.280791, 0.954636, 14.990203], [4.280791, 0.954636, 17.992233], [-1.498321, 10.688003, 11.988174], [-1.498321, 10.688003, 14.990203], [-1.498321, 10.688003, 17.992233], [-1.498321, 10.688003, 0.0], [0.045031, 4.945884, 10.487158], [0.045031, 4.945884, 13.489188], [0.045031, 4.945884, 16.491218], [0.045031, 4.945884, 19.493248], [2.901621, 7.16657, 13.489188], [2.901621, 7.16657, 16.491218], [2.901621, 7.16657, 19.493248]]}, "structure_after_relaxing_A": {"symbols": ["O", "O", "O", "O", "O", "O", "O", "O", "O", "O", "O", "O", "O", "O", "O", "O", "O", "O", "O", "O", "O", "O", "O", "O", "O", "O", "O", "O", "O", "O", "O", "O", "O", "O", "O", "O", "O", "O", "O", "O", "O", "O", "Al", "Al", "Al", "Al", "Al", "Al", "Al", "Ga", "Ga", "Ga", "Ga", "Ga", "Ga", "Ga", "Ga", "Ga", "Ga", "Ga", "Ga", "Ga", "Ga", "Ga", "Ga", "Ga", "Ga", "Ga", "Ga", "Ga", "O", "O", "O", "O", "O", "O", "O", "O", "O", "O", "O", "O", "O", "O", "O", "O", "O", "O", "O", "O", "O", "O", "O", "O", "O", "O", "O", "O", "O", "O", "O", "O", "O", "O", "O", "O", "O", "O", "O", "O", "O", "O", "In", "In", "In", "Al", "Al", "Al", "Al", "Al", "Al", "Al", "Al", "Al", "Al", "Al", "Al", "Al", "Al", "Al", "Al", "Al", "Al", "Ga", "Ga", "Ga", "Ga", "Ga", "Ga", "Ga"], "cell": [[5.761, 0.0, 0.0], [-2.910677, 11.787965, 0.0], [0.0, 0.0, 20.994264]], "positions": [[0.177306, 1.846179, -0.074854], [0.159514, 1.947318, 2.973414], [0.148571, 1.977294, 5.992662], [0.19462, 1.853366, 9.054846], [2.754256, 2.101474, 2.983872], [2.762828, 2.112978, 5.992662], [2.735639, 2.061582, 9.025019], [0.048593, 5.963189, 0.025106], [0.025667, 5.90857, 2.996593], [0.02595, 5.896006, 5.992662], [0.050383, 5.950801, 8.961596], [2.812867, 5.893384, 2.990163], [2.824373, 5.89196, 5.992662], [2.815128, 5.897747, 9.006234], [0.057031, 9.743742, -0.043374], [0.089491, 9.680326, 2.996166], [0.087495, 9.674987, 5.992662], [0.094203, 9.705303, 8.980055], [2.69612, 9.82496, 2.982344], [2.701752, 9.810671, 5.992662], [2.69718, 9.822976, 9.010932], [4.249637, 0.038046, 1.485788], [4.266325, 0.030011, 4.494497], [4.272328, 0.04101, 7.499089], [1.580085, 3.876127, 1.493501], [1.598847, 3.895765, 4.494497], [1.589177, 3.884173, 7.488639], [1.51128, 3.77613, 10.361927], [4.104272, 3.993819, 1.53215], [4.111105, 3.992489, 4.494497], [4.111874, 3.987346, 7.458672], [-1.27214, 7.823901, 1.496868], [-1.260782, 7.795476, 4.494497], [-1.267572, 7.805292, 7.485557], [-1.241296, 7.860429, 10.473029], [1.259287, 7.933029, 1.473805], [1.251476, 7.8922, 4.494497], [1.255367, 7.90679, 7.490091], [-1.428744, 11.685696, 1.422268], [-1.416002, 11.757954, 4.494497], [-1.410908, 11.741901, 7.495549], [-1.437514, 11.706509, 10.557065], [2.925942, 4.011457, 0.070354], [2.943758, 4.034579, 3.010438], [2.954173, 4.044732, 5.992662], [2.93265, 4.010989, 8.916744], [-0.107707, 7.76451, 2.997832], [-0.10385, 7.743233, 5.992662], [-0.094822, 7.795397, 8.970457], [1.352257, 1.846684, 1.456398], [1.365793, 1.907407, 4.494497], [1.354203, 1.875478, 7.513475], [1.501959, 9.909975, 1.457927], [1.48453, 9.880558, 4.494497], [1.488258, 9.899824, 7.49647], [1.494252, 9.931153, 10.527311], [4.299458, 1.047098, -0.048713], [4.310483, 1.080026, 2.989393], [4.314434, 1.085655, 5.992662], [4.309075, 1.074561, 9.020395], [-1.461601, 10.708189, 2.977782], [-1.464111, 10.702311, 5.992662], [-1.466772, 10.714991, 9.016268], [-0.030262, 4.85501, 1.496418], [-0.021219, 4.838561, 4.494497], [-0.027097, 4.84956, 7.492327], [2.866964, 6.952654, 1.492757], [2.871541, 6.949404, 4.494497], [2.867671, 6.951665, 7.491885], [2.88259, 7.045134, 10.451724], [0.138493, 1.781825, 11.998586], [0.129504, 1.696669, 14.990203], [0.130645, 1.74882, 17.993993], [2.70803, 1.85896, 11.990201], [2.688818, 1.814711, 14.990203], [2.700391, 1.840164, 17.994658], [2.731186, 2.052974, -0.046036], [0.048608, 5.938956, 11.959343], [0.097706, 6.008768, 14.990203], [0.054393, 5.954227, 18.025813], [2.826679, 6.103128, 12.014131], [2.849364, 6.117401, 14.990203], [2.824287, 6.101685, 17.968849], [2.80784, 5.90414, -0.023987], [0.064086, 9.761222, 12.022028], [0.088458, 9.798489, 14.990203], [0.07692, 9.774247, 18.007724], [2.702127, 9.890349, 12.065034], [2.660113, 9.909993, 14.990203], [2.663464, 9.912723, 17.979041], [2.693213, 9.899515, -0.087329], [4.253738, 0.046956, 10.542208], [4.2501, 0.022158, 13.488303], [4.244338, 0.018466, 16.491218], [4.238758, -0.007262, 19.438376], [1.446826, 3.705445, 13.470733], [1.424365, 3.697685, 16.491218], [1.50382, 3.771705, 19.611559], [4.218574, 3.948503, 10.25394], [4.343274, 3.877116, 13.465058], [4.348553, 3.890851, 16.491218], [4.208928, 3.955288, 19.717948], [-1.201688, 7.903289, 13.491209], [-1.204786, 7.930763, 16.491218], [-1.2413, 7.859581, 19.503643], [1.25141, 7.958387, 10.496341], [1.263588, 8.05734, 13.495564], [1.272847, 8.072227, 16.491218], [1.26774, 8.019405, 19.492009], [-1.451484, 11.648692, 13.504259], [-1.461953, 11.618006, 16.491218], [-1.43892, 11.674976, 19.479736], [2.972885, 4.019994, 11.920694], [2.939005, 3.992407, 14.990203], [2.964264, 4.008906, 18.046628], [-0.078718, 7.830685, 11.97522], [-0.052311, 7.890189, 14.990203], [-0.071603, 7.84863, 18.010836], [-0.095061, 7.8174, 0.009258], [1.337217, 1.798122, 10.529177], [1.289303, 1.731517, 13.505505], [1.276542, 1.694977, 16.491218], [1.333028, 1.775769, 19.462159], [1.46727, 9.959965, 13.506868], [1.473545, 9.972958, 16.491218], [1.467479, 9.932916, 19.462859], [4.303658, 1.000831, 12.019662], [4.280791, 0.954636, 14.990203], [4.293421, 0.968926, 17.976332], [-1.480308, 10.706084, 12.018689], [-1.498321, 10.688003, 14.990203], [-1.4956, 10.692957, 17.997823], [-1.482529, 10.698212, -0.044995], [0.01374, 4.880089, 10.438376], [0.049138, 4.929833, 13.492596], [0.045031, 4.945884, 16.491218], [0.009102, 4.884348, 19.545543], [2.895779, 7.167922, 13.493293], [2.901621, 7.16657, 16.491218], [2.874534, 7.056336, 19.526805]]}}, "run_times": ["r²SCAN relaxation of a strained layer in the DFT code, 2 runs (20 atoms): 26 to 93 s each on 16 vCPUs (Intel Xeon).", "r²SCAN bands and permittivity of a strained layer in the DFT code, 2 runs (20 atoms): 60 to 78 s each on 16 vCPUs (AMD EPYC).", "r²SCAN, HSE06, dielectric-dependent hybrid and spin–orbit levels of a strained layer in the DFT code, 2 runs (20 atoms): 65 to 114 s each on 16 vCPUs (AMD EPYC, Intel Xeon).", "r²SCAN relaxation of the superlattice (140 atoms): 95 s on 16 vCPUs (AMD EPYC)."]}